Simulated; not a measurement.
{"material": "Pm-3n V₃Sn(110) on R-3m PdCoO₂(0001)", "family": "joints between two conductors", "design": {"substrate": "PdCoO2", "film": "V3Sn", "fit": 1}, "method": "One abrupt interface between two stoichiometric slabs in vacuum, at 0 K, with the film strained to the substrate. Indices are on the axes of each space group's standard setting. Each crystal was relaxed beforehand in r²SCAN+rVV10 in VASP. The learned potential PET-MAD ranked its faces and endings, and with D3 chose the arrangement, and but for magnetic metals and some other magnets set the film's thinning and inner displacements and each slab's far face, which DFT holds as they are. r²SCAN+rVV10 in our DFT code (PAW, 480 eV, dipole correction) relaxed up to 6 Å on each side of the interface, and the same atoms of each slab alone, for up to three pairs of endings. The values are those of the pair with the highest work of separation less the cost of its two cuts, which is the potential's less what the bare slabs gain in DFT.", "check_against_measurements": {"summary": "The works were compared with published values for 30 pairs. The 6 pairs of solid elements, whose values rest on estimated surface energies, were 0.27 J/m² off (root mean square), but the 24 of a metal on a carbide, nitride or boride, mostly measured as liquid drops and then raised by 28% (the median by which the solid metals' calculated surface energies exceed their liquids' measured surface tensions), were 1.3 J/m² too high on average, and their differences hardly beat predicting none (1.15 against 1.26 J/m²). The work functions of 41 faces, nearly all of elements, were 0.31 eV off, and 0.11 eV too low on average. Works between other compounds, and the distance, are unchecked. About a fifth of the library was added after this comparison: most of its magnets, ordered alloys and semimetals, every crystal of over 24 atoms, and those with Pr, Nd or a noble gas.", "properties": {"work of separation": {"bar": "missed, with an error in a change of 1.18 J/m², against a bar of 0.45 and 1.44 for predicting no change", "least_change_taken_as_resolved": "1.45 J/m²"}, "contact potential": {"bar": "missed, with an error in a change of 0.41 eV, against a bar of 0.30 and 0.82 for predicting no change", "least_change_taken_as_resolved": "0.45 eV"}}}, "warnings": ["Nothing tests how far the two crystals would react in time, or whether this interface could be grown. Other faces, endings or oxygen contents can give very different values."], "caution": "Some of these results are doubtful; see the notes after them.", "substrate": {"formula": "PdCoO2", "space_group": "R-3m", "lattice_lengths_A": [2.817, 2.817, 17.74], "face": "(0001)", "cells_in_the_ending": 1, "outer_planes_before_relaxing": "Pd, O at 2.0 Å, Co at 3.0 Å", "on_the_relaxed_bare_face": "each element's outermost atom lies at a depth of 0.0 Å for Pd, 2.0 Å for O and 3.0 Å for Co", "bare_work_function_eV": 4.5}, "film": {"formula": "V3Sn", "space_group": "Pm-3n", "lattice_lengths_A": [4.928, 4.928, 4.928], "face": "(110)", "cells_in_the_ending": 1, "outer_planes_before_relaxing": "V₂, V₂ at 0.9 Å, V₂ at 1.7 Å, Sn₂ at 2.6 Å", "on_the_relaxed_bare_face": "each element's outermost atom lies at a depth of 0.0 Å for V and 2.6 Å for Sn", "note": "The lattice lengths are the unstrained crystal's, and the bare levels the strained film's.", "bare_work_function_eV": 3.82}, "fit": "2 cells of V₃Sn(110) on 10 of PdCoO₂(0001), with [001] along [10-10], in 68.7 Å² and 144 atoms; the film is strained by +1.1% and −1.0% in the plane and +0.0% along its normal", "values": {"work_of_separation_J_per_m2": 6.04, "shortest_distance_across_A": 2.37, "contact_potential_eV": -0.68}, "standard_errors": {}, "definitions": {"work_of_separation_J_per_m2": "The energy to part the interface into two relaxed slabs, with the film still strained.", "shortest_distance_across_A": "The shortest distance between an atom of the substrate and one of the film.", "contact_potential_eV": "The film's work function less the substrate's, on the bare faces that join."}, "search": ["the learned potential PET-MAD, with D3's dispersion, relaxed 48 placings of 6 pairs of endings, and has a work of separation of 6.08 J/m² for this one", "PdCoO₂ ends, before relaxing and in one cell of its face, in Pd, O at 2.0 Å, Co at 3.0 Å", "V₃Sn ends, before relaxing and in one cell of its face, in V₂, V₂ at 0.9 Å, V₂ at 1.7 Å, Sn₂ at 2.6 Å"], "other_endings": ["in the same DFT with PdCoO₂ ending in O, Co at 1.0 Å, O at 1.9 Å, which ranks 0.66 J/m² behind: contact potential −4.06 eV and work of separation 5.36 J/m², with a bare work function of 7.88 eV for PdCoO₂ and V–O nearest across (its joined cell's furthest atom, of V, moved 0.46 Å)", "in the same DFT with V₃Sn ending in Sn, V₂ at 0.9 Å, V₂ at 1.7 Å, V₂ at 2.6 Å (the cut goes through a plane of Sn₂, and leaves it partly filled, with Sn), which ranks 0.82 J/m² behind: contact potential +0.17 eV and work of separation 5.25 J/m², with a bare work function of 4.67 eV for V₃Sn and V–Pd nearest across (its joined cell's furthest atom, of Pd, moved 1.86 Å; less sure, for a rearranged joined cell and the start of a reaction or of mixing)"], "bonding": "shortest distance across 2.37 Å (V–Pd, the film's atom first); contacts within 1.17 times their covalent radii and 0.7 Å of both atoms' shortest: V–Pd 58.2 per nm² at 2.37–2.99 Å", "structure": {"cell_A": [[0.0, 4.879, 0.0], [-14.085, 0.0, 0.0], [0.0, 0.0, 38.4]], "symbols": "O Co O Pd O Co O Pd O Co O Pd O Co O Pd O Co O Pd O Co O Pd O Co O Pd O Co O Pd O Co O Pd O Co O Pd O Co O Pd O Co O Pd O Co O Pd O Co O Pd O Co O Pd O Co O Pd O Co O Pd O Co O Pd O Co O Pd O Co O Pd Sn Sn V V V V V V Sn Sn V V V V V V Sn Sn V V V V V V Sn Sn V V V V V V Sn Sn V V V V V V Sn Sn V V V V V V Sn Sn V V V V V V Sn Sn V V V V V V", "substrate_atoms": 80, "positions_from_the_learned_potential_A": [[-9.86, 0.82, 7.05], [-11.27, 1.63, 7.92], [-12.68, 2.45, 8.91], [-12.67, 2.44, 10.87], [-12.71, 2.44, 12.86], [-9.88, 0.82, 13.72], [-11.26, 1.62, 14.72], [-10.98, 1.65, 17.92], [-11.27, 3.26, 7.05], [-12.68, 4.07, 7.92], [-14.08, 0.01, 8.91], [-14.08, 0.0, 10.87], [-0.03, 0.0, 12.89], [-11.29, 3.24, 13.78], [-12.63, 4.07, 14.77], [-12.06, 4.09, 16.87], [-7.04, 0.82, 7.05], [-8.45, 1.63, 7.92], [-9.86, 2.45, 8.91], [-9.86, 2.44, 10.87], [-9.88, 2.45, 12.82], [-7.03, 0.8, 13.78], [-8.46, 1.61, 14.67], [-9.27, 0.36, 16.43], [-8.45, 3.26, 7.05], [-9.86, 4.07, 7.92], [-11.27, 0.01, 8.91], [-11.27, 0.0, 10.87], [-11.3, 4.88, 12.83], [-8.43, 3.26, 13.72], [-9.85, 4.05, 14.67], [-9.06, 2.8, 16.43], [-4.22, 0.82, 7.05], [-5.63, 1.63, 7.92], [-7.04, 2.45, 8.91], [-7.04, 2.44, 10.87], [-7.01, 2.43, 12.83], [-4.22, 0.82, 13.87], [-5.68, 1.63, 14.77], [-6.28, 1.64, 16.87], [-5.63, 3.26, 7.05], [-7.04, 4.07, 7.92], [-8.45, 0.01, 8.91], [-8.45, 0.0, 10.87], [-8.43, 0.01, 12.82], [-5.63, 3.25, 13.81], [-7.05, 4.06, 14.73], [-7.35, 4.09, 17.92], [-1.41, 0.82, 7.05], [-2.82, 1.63, 7.92], [-4.22, 2.45, 8.91], [-4.22, 2.44, 10.87], [-4.19, 2.44, 12.89], [-1.42, 0.81, 13.92], [-2.85, 1.62, 14.89], [-3.54, 1.63, 17.3], [-2.82, 3.26, 7.05], [-4.23, 4.07, 7.92], [-5.63, 0.01, 8.91], [-5.63, 0.0, 10.87], [-5.6, 0.0, 12.86], [-2.81, 3.25, 13.92], [-4.26, 4.07, 14.81], [-4.88, 4.08, 16.82], [-12.68, 0.82, 7.05], [-14.09, 1.63, 7.92], [-1.41, 2.45, 8.91], [-1.41, 2.44, 10.87], [-1.42, 2.43, 12.92], [-12.68, 0.82, 13.81], [-14.05, 1.63, 14.81], [-13.45, 1.64, 16.82], [-14.08, 3.26, 7.05], [-1.41, 4.07, 7.92], [-2.82, 0.01, 8.91], [-2.81, 0.0, 10.87], [-2.81, 4.87, 12.92], [-0.01, 3.26, 13.87], [-1.38, 4.06, 14.89], [-0.72, 4.08, 17.28], [-10.92, 1.63, 31.35], [-7.41, 4.07, 31.35], [-4.74, 4.07, 30.4], [-6.54, 1.63, 30.39], [-9.17, 2.85, 29.52], [-9.16, 0.41, 29.51], [-6.45, 4.07, 28.76], [-4.84, 1.63, 28.76], [-7.4, 1.63, 27.81], [-10.93, 4.07, 27.81], [-8.3, 4.07, 26.98], [-10.03, 1.63, 26.98], [-5.65, 2.85, 26.11], [-5.64, 0.41, 26.1], [-10.02, 4.07, 25.24], [-8.3, 1.63, 25.24], [-10.92, 1.63, 24.37], [-7.4, 4.07, 24.36], [-4.77, 4.07, 23.52], [-6.48, 1.63, 23.55], [-9.17, 2.85, 22.64], [-9.16, 0.41, 22.64], [-6.45, 4.07, 21.79], [-4.7, 1.63, 21.78], [-7.28, 1.63, 20.95], [-11.05, 4.08, 20.95], [-8.41, 4.07, 20.22], [-9.93, 1.64, 20.22], [-5.46, 2.83, 19.12], [-5.45, 0.45, 19.12], [-10.07, 4.05, 18.43], [-8.27, 1.61, 18.43], [-3.88, 1.63, 31.35], [-0.37, 4.07, 31.35], [-11.78, 4.07, 30.4], [-13.59, 1.63, 30.39], [-2.13, 2.85, 29.52], [-2.12, 0.41, 29.51], [-13.49, 4.07, 28.76], [-11.88, 1.63, 28.76], [-0.36, 1.63, 27.81], [-3.88, 4.07, 27.81], [-1.26, 4.07, 26.98], [-2.98, 1.63, 26.98], [-12.69, 2.85, 26.11], [-12.69, 0.41, 26.1], [-2.98, 4.07, 25.24], [-1.25, 1.63, 25.24], [-3.88, 1.63, 24.37], [-0.36, 4.07, 24.36], [-11.84, 4.07, 23.55], [-13.55, 1.63, 23.51], [-2.12, 2.85, 22.67], [-2.12, 0.41, 22.67], [-13.63, 4.07, 21.78], [-11.88, 1.64, 21.79], [-0.41, 1.63, 20.93], [-3.83, 4.07, 20.93], [-1.26, 4.07, 19.96], [-2.98, 1.63, 19.96], [-12.88, 2.89, 19.12], [-12.88, 0.39, 19.11], [-2.97, 4.07, 18.3], [-1.28, 1.64, 18.3]], "relaxed_positions_A": [[-9.86, 0.82, 7.05], [-11.27, 1.63, 7.92], [-12.68, 2.45, 8.91], [-12.67, 2.44, 10.87], [-12.71, 2.44, 12.86], [-9.88, 0.82, 13.73], [-11.25, 1.63, 14.74], [-10.99, 1.65, 17.9], [-11.27, 3.26, 7.05], [-12.68, 4.07, 7.92], [-14.08, 0.01, 8.91], [-14.08, 0.0, 10.87], [-0.03, 0.0, 12.89], [-11.28, 3.24, 13.79], [-12.64, 4.07, 14.8], [-12.08, 4.08, 16.89], [-7.04, 0.82, 7.05], [-8.45, 1.63, 7.92], [-9.86, 2.45, 8.91], [-9.86, 2.44, 10.87], [-9.87, 2.45, 12.82], [-7.02, 0.8, 13.79], [-8.46, 1.62, 14.68], [-9.22, 0.38, 16.45], [-8.45, 3.26, 7.05], [-9.86, 4.07, 7.92], [-11.27, 0.01, 8.91], [-11.27, 0.0, 10.87], [-11.3, 4.88, 12.84], [-8.43, 3.26, 13.73], [-9.85, 4.06, 14.68], [-9.1, 2.82, 16.45], [-4.22, 0.82, 7.05], [-5.63, 1.63, 7.92], [-7.04, 2.45, 8.91], [-7.04, 2.44, 10.87], [-7.01, 2.44, 12.84], [-4.21, 0.82, 13.87], [-5.66, 1.63, 14.8], [-6.24, 1.64, 16.89], [-5.63, 3.26, 7.05], [-7.04, 4.07, 7.92], [-8.45, 0.01, 8.91], [-8.45, 0.0, 10.87], [-8.43, 0.01, 12.82], [-5.63, 3.25, 13.82], [-7.06, 4.07, 14.74], [-7.34, 4.09, 17.9], [-1.41, 0.82, 7.05], [-2.82, 1.63, 7.92], [-4.22, 2.45, 8.91], [-4.22, 2.44, 10.87], [-4.19, 2.44, 12.89], [-1.42, 0.81, 13.92], [-2.84, 1.62, 14.91], [-3.45, 1.63, 17.29], [-2.82, 3.26, 7.05], [-4.23, 4.07, 7.92], [-5.63, 0.01, 8.91], [-5.63, 0.0, 10.87], [-5.6, -0.0, 12.86], [-2.8, 3.25, 13.92], [-4.25, 4.07, 14.82], [-4.84, 4.07, 16.82], [-12.68, 0.82, 7.05], [-14.09, 1.63, 7.92], [-1.41, 2.45, 8.91], [-1.41, 2.44, 10.87], [-1.42, 2.43, 12.92], [-12.68, 0.81, 13.82], [-14.06, 1.63, 14.82], [-13.48, 1.64, 16.83], [-14.08, 3.26, 7.05], [-1.41, 4.07, 7.92], [-2.82, 0.01, 8.91], [-2.81, 0.0, 10.87], [-2.8, 4.87, 12.92], [-0.01, 3.26, 13.87], [-1.38, 4.06, 14.91], [-0.79, 4.07, 17.29], [-10.92, 1.63, 31.41], [-7.41, 4.08, 31.41], [-4.74, 4.07, 30.46], [-6.54, 1.64, 30.46], [-9.17, 2.86, 29.58], [-9.16, 0.42, 29.58], [-6.45, 4.08, 28.82], [-4.84, 1.64, 28.82], [-7.4, 1.64, 27.87], [-10.93, 4.08, 27.87], [-8.3, 4.08, 27.04], [-10.03, 1.64, 27.04], [-5.65, 2.86, 26.17], [-5.64, 0.42, 26.17], [-10.02, 4.08, 25.3], [-8.3, 1.64, 25.3], [-10.92, 1.64, 24.43], [-7.4, 4.08, 24.43], [-4.77, 4.08, 23.58], [-6.49, 1.64, 23.59], [-9.16, 2.86, 22.68], [-9.16, 0.42, 22.68], [-6.47, 4.07, 21.82], [-4.7, 1.63, 21.82], [-7.3, 1.63, 20.99], [-11.03, 4.07, 20.99], [-8.4, 4.07, 20.18], [-9.92, 1.63, 20.18], [-5.47, 2.83, 19.16], [-5.46, 0.45, 19.16], [-10.11, 4.07, 18.42], [-8.22, 1.63, 18.42], [-3.88, 1.63, 31.41], [-0.37, 4.08, 31.41], [-11.78, 4.07, 30.46], [-13.59, 1.64, 30.46], [-2.13, 2.86, 29.58], [-2.12, 0.42, 29.58], [-13.49, 4.08, 28.82], [-11.88, 1.64, 28.82], [-0.36, 1.64, 27.87], [-3.88, 4.08, 27.87], [-1.26, 4.08, 27.04], [-2.98, 1.64, 27.04], [-12.69, 2.86, 26.17], [-12.69, 0.42, 26.17], [-2.98, 4.08, 25.3], [-1.25, 1.64, 25.3], [-3.88, 1.64, 24.43], [-0.36, 4.08, 24.43], [-11.83, 4.08, 23.59], [-13.56, 1.64, 23.58], [-2.12, 2.85, 22.73], [-2.12, 0.42, 22.73], [-13.62, 4.07, 21.82], [-11.86, 1.63, 21.82], [-0.4, 1.63, 21.0], [-3.83, 4.07, 21.0], [-1.25, 4.07, 20.01], [-2.99, 1.63, 20.01], [-12.86, 2.89, 19.16], [-12.86, 0.39, 19.15], [-3.07, 4.07, 18.39], [-1.17, 1.64, 18.39]], "largest_force_eV_per_A": 0.033}, "notes_on_the_results": {"warnings": ["The joined cell has rearranged, moving an atom of Pd in PdCoO₂ by 1.5 Å, and another search could end elsewhere.", "The crystals have begun to react or mix, and the values include that. These atoms have lost at least half of their shortest bonds to their own crystal, and are bonded to the other: 2 Pd of PdCoO₂ (from O to V)."]}, "run_times": ["structure search with the learned potential PET-MAD and D3 (144 atoms): 382 s on 16 vCPUs (Intel Xeon).", "r²SCAN+rVV10 relaxation of a slab in our DFT code, 7 runs (64 to 144 atoms): 57 to 1,061 s each on 16 vCPUs (AMD EPYC).", "r²SCAN+rVV10 single point of a slab in our DFT code, 7 runs (64 to 144 atoms): 48 to 493 s each on 16 vCPUs (AMD EPYC, Intel Xeon)."]}